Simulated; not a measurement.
{"material": "amorphous Si₅₆Sr₂₃Al₁₅B₆ oxide", "family": "silicate glasses and oxynitrides", "design": {"base": "Si", "second": "B", "second_percent": 6, "third": "Sr", "third_percent": 23, "fourth": "Al", "fourth_percent": 15, "nitrogen": 0}, "nominal_atomic_percent": {"Al": 5.63, "B": 2.25, "O": 62.48, "Si": 21.01, "Sr": 8.63}, "method": "One cell of this glass, which learned potentials quenched from the melt and DFT then relaxed. One cell's values scatter about the glass's. Springs kept the hot anions from pairing. So fast a quench leaves more disorder than a real glass has, and the composition may really crystallise or unmix. VASP then calculated the cells in r²SCAN+rVV10 at one k-point, without spin. A cell counts as relaxed if no force is over 0.15 eV/Å. A learned potential proposes how the ions follow a strain or a field, and directions in which it slides are pinned. That can leave one cell's modulus a fifth too high. The moduli are Voigt's averages, an upper bound. Neighbours are counted within 1.32 times the cation's usual distance to its three nearest anions, and their means are over the cations. The mean bond length averages each kind of bond's median. The formation energy is from the elements' crystals and molecules, whose runs had their own cutoff and k-meshes, with no correction. The electrons' responses are plain r²SCAN's. The spectrum is of independent electrons on a finer mesh, with the empty bands raised by HSE06's shift. Tauc's line is fitted where α is 30,000 to 200,000 per cm, and no gap is given where it ends well below the cells' lowest transitions. The index is at 633 nm, from ε∞ in a finite field, with that spectrum's dispersion.", "check_against_measurements": {"summary": "Against measurements on dense films and bulk glasses of oxides and oxynitrides, this method's mean error, and its root-mean-square error in a change, were: density 1% low and 5% (45 cases); Young's modulus 18% low and 21% (29 cases); index 1% high and 3% (34 cases); dielectric constant κ 3% low and 37% (76 cases); Tauc gap 13% low and 23% (31 cases, and 1 with no value). Over amorphous materials of all sorts, they were 1% high and 2% for 50 bond lengths, and 1% high and 13% for 53 coordination numbers. No formation energy or thermal conductivity was compared.", "properties": {"density": {"bar": "met", "least_change_taken_as_resolved": "12%"}, "Young's modulus": {"bar": "missed, with an error in a change of 21% (23% among films), against a bar of 11% and 64% for predicting no change", "least_change_taken_as_resolved": "26%"}, "refractive index": {"bar": "missed, with an error in a change of 4.1% among films, against a bar of 3.5% and 19% for predicting no change", "least_change_taken_as_resolved": "7%"}, "dielectric constant κ": {"bar": "missed, with an error in a change of 37% (45% among films), against a bar of 15% and 90% for predicting no change", "least_change_taken_as_resolved": "57%"}, "Tauc gap": {"bar": "missed, with an error in a change of 23%, against a bar of 9% and 39% for predicting no change", "least_change_taken_as_resolved": "26%"}, "mean bond length": {"bar": "missed, with an error in a change of 2.7% among films, against a bar of 2% and 22% for predicting no change", "least_change_taken_as_resolved": "4%"}, "mean coordination number": {"bar": "missed, with an error in a change of 13% (15% among films), against a bar of 10% and 69% for predicting no change", "least_change_taken_as_resolved": "17%"}}}, "atoms_in_the_cell": {"Al": 6, "B": 2, "O": 63, "Si": 21, "Sr": 9}, "density_g_per_cm3": 2.927, "youngs_modulus_gpa": 59.092, "mean_coordination": 4.632, "mean_bond_length_angstrom": 1.994, "formation_energy_ev_per_atom": -3.109, "static_dielectric_constant": 6.781, "refractive_index": 1.562, "tauc_gap_ev": 6.437, "bulk_modulus_gpa": 44.845, "shear_modulus_gpa": 23.076, "electronic_dielectric_constant": 2.407, "hse06_gap_between_levels_at_gamma_ev": 5.241, "failures": [], "structure_from_the_learned_potential": {"cubic_cell_side_angstrom": 11.375, "positions_angstrom": {"Al": [[6.071, 3.26, 8.706], [3.775, 8.923, 6.07], [10.902, 3.945, 2.622], [2.301, 0.542, 6.065], [6.057, 8.172, 8.144], [1.176, 10.888, 1.122]], "B": [[2.814, 0.355, 3.433], [8.612, 7.923, 10.777]], "O": [[0.699, 0.827, 0.033], [6.149, 6.188, 5.734], [1.154, 4.265, 3.017], [3.728, 0.043, 9.513], [11.248, 7.888, 4.633], [3.719, 4.395, 3.484], [4.439, 8.693, 7.681], [0.67, 3.392, 11.181], [8.611, 10.654, 3.799], [1.68, 11.326, 2.789], [5.219, 4.384, 9.678], [9.243, 8.5, 9.754], [2.829, 1.196, 4.514], [3.041, 3.397, 1.055], [3.438, 10.627, 6.297], [4.951, 1.954, 8.242], [0.588, 0.173, 5.891], [10.654, 1.364, 8.02], [7.811, 11.066, 10.97], [6.455, 0.265, 2.13], [7.484, 7.919, 4.172], [0.617, 6.092, 6.387], [6.407, 6.592, 8.728], [2.089, 6.412, 4.233], [3.916, 6.73, 9.489], [7.534, 4.076, 4.917], [10.677, 2.392, 1.811], [9.325, 2.938, 6.477], [6.839, 0.624, 5.564], [10.957, 10.238, 1.368], [9.755, 3.735, 8.976], [2.502, 1.451, 7.547], [8.53, 4.128, 11.336], [5.895, 6.411, 11.225], [10.094, 5.268, 1.787], [2.869, 2.557, 9.927], [8.76, 1.758, 4.241], [4.877, 2.329, 2.68], [10.055, 4.029, 4.159], [0.342, 3.706, 7.349], [2.14, 8.272, 6.073], [6.952, 8.553, 6.696], [7.592, 5.88, 1.795], [11.196, 10.217, 8.048], [6.576, 9.516, 9.165], [5.266, 9.96, 11.314], [7.559, 8.524, 0.105], [5.224, 7.094, 2.312], [9.074, 6.638, 11.098], [6.445, 3.975, 7.153], [8.64, 5.76, 6.619], [2.5, 5.063, 7.982], [1.254, 7.111, 9.13], [9.402, 11.292, 6.193], [9.764, 1.907, 10.831], [2.332, 5.126, 10.602], [5.016, 8.506, 4.928], [4.041, 11.243, 2.965], [4.295, 0.892, 0.574], [7.471, 2.537, 9.475], [5.434, 4.517, 1.488], [2.217, 4.146, 5.526], [2.56, 10.227, 0.164]], "Si": [[6.441, 7.781, 5.357], [2.446, 6.065, 9.294], [1.168, 7.242, 5.299], [4.221, 3.712, 2.096], [2.243, 4.818, 4.018], [8.932, 3.208, 4.936], [1.445, 4.74, 6.82], [3.952, 10.924, 11.098], [10.368, 2.923, 7.689], [7.23, 5.097, 6.282], [5.966, 6.067, 1.423], [8.822, 5.475, 0.825], [8.797, 3.075, 10.147], [10.81, 0.02, 7.038], [2.281, 3.594, 11.015], [6.839, 9.835, 10.72], [11.193, 2.126, 0.299], [5.356, 5.972, 9.785], [5.007, 0.83, 2.041], [8.308, 0.306, 4.988], [3.465, 1.566, 8.815]], "Sr": [[8.713, 0.59, 1.738], [6.047, 9.212, 2.713], [10.105, 10.675, 10.214], [2.128, 9.292, 8.588], [5.763, 10.996, 7.432], [11.01, 10.131, 3.856], [10.101, 6.633, 8.447], [5.263, 2.624, 5.214], [9.287, 6.469, 4.113]]}}, "structure_relaxed_by_dft": {"cubic_cell_side_angstrom": 11.339, "positions_angstrom": {"Al": [[6.041, 3.249, 8.68], [3.756, 8.915, 6.039], [10.886, 3.919, 2.627], [2.269, 0.56, 6.036], [6.042, 8.148, 8.107], [1.158, 10.839, 1.111]], "B": [[2.798, 0.36, 3.421], [8.592, 7.907, 10.751]], "O": [[0.712, 0.824, 0.021], [6.115, 6.176, 5.714], [1.173, 4.235, 3.024], [3.714, 0.046, 9.479], [11.21, 7.852, 4.61], [3.744, 4.381, 3.482], [4.426, 8.673, 7.643], [0.662, 3.397, 11.145], [8.561, 10.598, 3.787], [1.67, 11.277, 2.773], [5.2, 4.374, 9.66], [9.212, 8.488, 9.721], [2.804, 1.222, 4.491], [3.033, 3.364, 1.072], [3.416, 10.617, 6.258], [4.917, 1.957, 8.194], [0.558, 0.187, 5.853], [10.612, 1.34, 8.013], [7.788, 11.051, 10.92], [6.443, 0.248, 2.105], [7.461, 7.888, 4.138], [0.629, 6.063, 6.369], [6.402, 6.571, 8.692], [2.11, 6.393, 4.23], [3.917, 6.733, 9.472], [7.503, 4.057, 4.895], [10.655, 2.369, 1.819], [9.286, 2.921, 6.468], [6.789, 0.635, 5.533], [10.89, 10.216, 1.351], [9.72, 3.724, 8.956], [2.454, 1.449, 7.529], [8.48, 4.115, 11.302], [5.909, 6.406, 11.191], [10.086, 5.235, 1.775], [2.857, 2.553, 9.902], [8.738, 1.74, 4.225], [4.885, 2.316, 2.683], [10.032, 4.015, 4.154], [0.351, 3.677, 7.33], [2.126, 8.259, 6.058], [6.936, 8.539, 6.662], [7.585, 5.864, 1.807], [11.16, 10.154, 8.004], [6.553, 9.482, 9.134], [5.245, 9.927, 11.275], [7.543, 8.516, 0.124], [5.195, 7.056, 2.318], [9.055, 6.623, 11.068], [6.422, 3.969, 7.137], [8.618, 5.752, 6.583], [2.513, 5.042, 7.977], [1.25, 7.091, 9.109], [9.337, 11.244, 6.192], [9.734, 1.897, 10.804], [2.357, 5.125, 10.603], [4.999, 8.5, 4.901], [4.032, 11.206, 2.97], [4.27, 0.888, 0.578], [7.431, 2.512, 9.448], [5.438, 4.491, 1.459], [2.245, 4.12, 5.523], [2.538, 10.178, 0.152]], "Si": [[6.417, 7.765, 5.326], [2.451, 6.054, 9.284], [1.17, 7.218, 5.283], [4.23, 3.695, 2.089], [2.266, 4.797, 4.015], [8.904, 3.192, 4.925], [1.459, 4.713, 6.813], [3.928, 10.887, 11.063], [10.336, 2.904, 7.676], [7.204, 5.085, 6.255], [5.96, 6.046, 1.425], [8.807, 5.455, 0.825], [8.76, 3.058, 10.121], [10.759, 0.006, 7.011], [2.279, 3.589, 10.997], [6.82, 9.814, 10.685], [11.165, 2.12, 0.301], [5.352, 5.962, 9.761], [4.998, 0.82, 2.042], [8.261, 0.297, 4.97], [3.437, 1.565, 8.782]], "Sr": [[8.693, 0.583, 1.734], [6.035, 9.179, 2.685], [10.083, 10.658, 10.162], [2.123, 9.262, 8.575], [5.743, 10.971, 7.401], [10.957, 10.095, 3.84], [10.079, 6.646, 8.399], [5.196, 2.635, 5.216], [9.26, 6.447, 4.08]]}}, "run_times": ["melt and quench on the learned potential PET-MAD-S 1.6 (with VASP's single points, to correct its pressure), 6 runs (99 to 101 atoms): 3,829 to 7,726 s each on 4 vCPUs (AMD EPYC, Intel Xeon).", "r²SCAN+rVV10 relaxation in VASP, 6 runs (99 to 101 atoms): 404 to 1,792 s each on 16 vCPUs (AMD EPYC, Intel Xeon).", "r²SCAN response to a field in VASP, 4 runs (99 to 101 atoms): 1,536 to 2,128 s each on 16 vCPUs (AMD EPYC, Intel Xeon).", "r²SCAN+rVV10 force constants in VASP, 4 runs (99 to 101 atoms): 672 to 988 s each on 16 vCPUs (AMD EPYC, Intel Xeon).", "r²SCAN+rVV10 elastic constants in VASP, 6 runs (99 to 101 atoms): 891 to 1,692 s each on 16 vCPUs (AMD EPYC).", "HSE06 levels in VASP, 4 runs (99 to 101 atoms): 150 to 248 s each on 16 vCPUs (AMD EPYC, Intel Xeon).", "r²SCAN optical spectrum in VASP, 4 runs (99 to 101 atoms): 408 to 1,008 s each on 16 vCPUs (AMD EPYC, Intel Xeon).", "r²SCAN response to a field in VASP (again, by damped steps, as the Born charges had missed their sum rule) (99 atoms): 2,276 s on 16 vCPUs (AMD EPYC)."]}